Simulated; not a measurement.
{"formula": "La3Si6N11", "space_group": "P4bm", "property": "surface energy and band edges", "of": {"face": "(1 0 0)", "termination": "N, with Si at 0.24 Å beneath it as cut"}, "method": {"name": "r²SCAN on a slab, with HSE06 for the band edges that are marked so", "program": "dft", "known_error": "In our tests on ten faces, ionisation energies were on average 0.4 eV off in HSE06 and 0.8 in r²SCAN, and up to 1.1 and 1.7 too low (MgO), and seven faces' affinities 0.3 and 0.4 eV off on average, and up to 0.9 and 1.2; the surface energy is untested."}, "notes": ["The band edges are the crystal's own, and leave out the face's states in the gap.", "The cut breaks 16.2 La–N (2.53 to 2.87 Å) and 8.1 Si–N (1.73 to 1.78 Å) bonds per nm², for the two new faces together.", "The slab is bare and stoichiometric. A learned potential (PET-OMat) chose its cut and starting positions, from which r²SCAN relaxed it, with its middle held. A reconstruction may have been missed.", "The remaining notes are on the crystal's structure and ground state.", "The gap in r²SCAN is typically 20 to 30% too narrow, by our tests."], "structure": {"cell": {"a": 10.197, "c": 4.85}, "sites": [["La", "2a", 0, 0, 0], ["La", "4c", 0.181, 0.681, 0.0132], ["Si", "4c", 0.3833, 0.8833, 0.0442], ["Si", "8d", 0.0783, 0.2094, 0.5344], ["N", "2b", 0.5, 0, 0.0696], ["N", "4c", 0.3463, 0.8463, 0.6981], ["N", "8d", 0.0744, 0.233, 0.1817], ["N", "8d", 0.0799, 0.822, 0.6406]], "relaxed_in": "r²SCAN", "starting_structure": "a measured one from the Crystallography Open Database", "slab": {"atoms": 120, "thickness_A": 30.6, "surface_cell": {"a": 4.85, "b": 10.2, "gamma": 90.0}}}, "values": {"surface_energy_J_per_m2": 2.4, "ionisation_energy_eV": 4.83, "electron_affinity_eV": 1.39, "ionisation_energy_hse06_eV": 5.26, "electron_affinity_hse06_eV": 0.98, "gap_at_face_eV": 2.47, "filled_surface_states_above_valence_top_eV": 0.14, "empty_surface_states_below_conduction_bottom_eV": 0.83, "tensile_surface_stress_averaged_over_directions_N_per_m": -0.3, "outer_atoms_move_out_from_slab_middle_A": {"N": 0.1}}, "ground_state": {"method": "r²SCAN", "program": "dft", "energy_above_hull_meV_per_atom": 0, "magnetic_order": "none"}, "run_times": {"this_property": ["The learned potential PET-OMat, first guess at the structure, which DFT may not use (40 atoms): 8 s on 4 vCPUs (Intel Xeon).", "The learned potential PET-OMat, screening and relaxations of candidate slabs, 4 runs: from 1.7 min (at most 128 atoms, 1 face) to 7.1 min (at most 128 atoms, 7 faces) on 16 vCPUs, summing to 17 min.", "r²SCAN single point, 19 runs: from 14 s (80 atoms, 3 k-points, cell with vacuum) to 8.9 min (200 atoms, 25 k-points, cell with vacuum) on 16 vCPUs, summing to 34 min.", "r²SCAN single point, 3 runs (40 atoms): from 31 s (30 k-points) to 36 s (24 k-points) on 4 vCPUs (Intel Xeon), summing to 1.7 min.", "r²SCAN relaxation in a fixed cell, 8 runs (cell with vacuum): from 44 s (80 atoms, 8 k-points, 6 steps) to 4.7 min (200 atoms, 4 k-points, 6 steps) on 16 vCPUs (Intel Xeon), summing to 16 min.", "r²SCAN single point with band energies, 4 runs (cell with vacuum): from 3.8 min (120 atoms, 10 k-points, bands at 22 k-points) to 9.1 min (200 atoms, 4 k-points, bands at 10 k-points) on 16 vCPUs, summing to 21 min.", "r²SCAN single point with band energies (40 atoms, 12 k-points, bands at 1 k-point): 18 s on 4 vCPUs (Intel Xeon).", "HSE06 single point with band energies (40 atoms, 12 k-points, bands at 2 k-points): 43 s on 16 vCPUs (AMD EPYC).", "HSE06 single point, 4 runs (cell with vacuum): from 2.0 min (80 atoms, 3 k-points) to 14 min (120 atoms, 4 k-points) on 16 vCPUs, summing to 23 min.", "Together these used 30 vCPU-hours.", "These runs were for 5 cuts of its faces together."]}}